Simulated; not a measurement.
{"formula": "Cu7Ag3", "space_group": "P4/mmm", "property": "Bader charges", "method": {"name": "r²SCAN, with Bader's analysis of the density", "program": "our DFT code", "known_error": "In our tests on over 100 crystals, our DFT code's and VASP's mean charges of an element differed by 0.01 e in the median, and by about 0.3 e at most, in perchlorates, where our DFT code's match a calculation with all the electrons."}, "notes": ["Sites are numbered by element in the order of the structure's list, and are given only where an element's atoms differ by 0.05 e or more.", "A Bader charge is not an oxidation state: in a salt it's usually smaller, and in an alloy it also counts how the atoms share the space.", "Our own script averages the atoms' charges, and gives any maximum of the density on a bond between two like atoms of a non-metal or metalloid to those atoms.", "Electrons between the atoms, as in an electride, count as an atom's unless the density has a maximum there."], "values": {"mean_charges_e": {"Cu": 0.01, "Ag": -0.03}, "charges_of_unlike_sites_e": {"Cu1": 0.0, "Cu2": 0.0, "Cu3": 0.0, "Cu4": 0.05}, "mean_basin_volumes_Å3": {"Cu": 11.7, "Ag": 16.8}}, "structure": {"cell": {"a": 2.847, "c": 16.306}, "sites": [["Cu", "1a", 0, 0, 0], ["Cu", "2g", 0, 0, 0.1738], ["Cu", "2h", 0.5, 0.5, 0.0868], ["Cu", "2h", 0.5, 0.5, 0.2605], ["Ag", "1d", 0.5, 0.5, 0.5], ["Ag", "2g", 0, 0, 0.3704]], "relaxed_in": "r²SCAN", "starting_structure": "a calculated one from the Open Quantum Materials Database"}, "ground_state": {"method": "r²SCAN", "program": "our DFT code", "energy_above_hull_meV_per_atom": 50, "magnetic_order": "none"}, "notes_on_the_results": {"notes": ["The remaining notes are on the crystal's structure and ground state.", "The crystal's relaxation began in space group Pmmm with 10 atoms in the primitive cell, and ended within 0.03 Å of the higher symmetry of space group P4/mmm."]}, "run_times": {"this_property": ["Our DFT code, r²SCAN single point with Bader charges (10 atoms, 676 k-points): 52 s on 4 vCPUs (Intel Xeon)."]}}